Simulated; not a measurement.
{"formula": "UCo4Sn", "space_group": "F-43m", "property": "magnetic ordering temperature, exchange couplings and magnons", "method": {"name": "r²SCAN linear response, with a classical Monte Carlo", "program": "The DFT code and UppASD 6.0.2"}, "notes": ["The spins are turned slightly, with all the electrons free to relax, and the energy is mapped on E = −Σ J e·e over pairs of unit vectors, so a positive J favours parallel spins.", "The response is on a k-mesh of 1,024 points, with 72 empty bands and a smearing of 0.1 eV.", "The Curie–Weiss temperature is much rougher than an ordering temperature, and can have the wrong sign where couplings compete.", "The remaining notes are on the crystal's structure and ground state.", "r²SCAN puts the magnetic metals Cr, Fe and Co too low in energy beside many of their compounds, so one that has been made can seem unstable, most of all where that element is among its competing phases.", "A partly filled 5f shell has several states in r²SCAN, and a calculation can end in one that is up to 0.1 eV per atom above the lowest, with another gap and another ranking of the magnetic orders. In our tests, r²SCAN's volumes for metals with moments on uranium ran from 4% too small to 7% too large.", "DFT can miss strong correlation in the 5f bands of uranium, so the real states at the Fermi level may be quite different.", "r²SCAN can give a metal moments that are too large, or that the real one lacks, and can choose the wrong order."], "caution": "Some of these results are doubtful; see the notes after them.", "structure": {"cell": {"a": 7.051}, "sites": [["U", "4a", 0, 0, 0], ["Co", "16e", 0.6255, 0.6255, 0.6255], ["Sn", "4c", 0.25, 0.25, 0.25]], "relaxed_in": "r²SCAN", "starting_structure": "a calculated one from the Materials Project"}, "values": {"curie_temperature_K": null}, "ground_state": {"method": "r²SCAN", "program": "dft", "energy_above_hull_meV_per_atom": 98, "magnetic_order": "ferrimagnetic"}, "notes_on_the_results": {"notes": ["Because of the f moments of U, none of the figures below is given as a value.", "In this calculation it is a metal. Its spins are U 2.35 and Co 1.57 μB, with what they induce around them. Spin–orbit coupling is left out, and the functional describes the f moments of U badly, so what follows may be far from the truth.", "The chief couplings in meV, each with the first atom's number of such neighbours and how their spins lie: Co–Co +72.2 (3 at 2.48 Å, parallel), +60.5 (3 at 2.50 Å, parallel), −5.1 (6 at 4.99 Å, parallel), −1.4 (6 at 4.99 Å, parallel), −3.8 (6 at 5.57 Å, parallel), −0.5 (6 at 5.57 Å, parallel); U–Co −50.9 (12 at 2.92 Å, opposed), +9.0 (4 at 4.58 Å, opposed), +3.0 (12 at 4.58 Å, opposed).", "All of one atom's couplings add up to: U +580, Co +470 meV. In such a sum each counts as positive where it favours this order. The model fades them out between 7 and 14 Å, and each sum is of the faded ones, though the chief couplings are given whole. In the model, parallel spins lie 239 meV per spin above this order, with the structure held.", "In the model this order is stable against every small turn, so no spiral, canting or other order lies lower.", "In a classical Monte Carlo (UppASD) it orders at 1340 K, against 1910 K in mean field. The Curie–Weiss temperature is −339 K. In a ferrimagnet the Curie–Weiss temperature describes only the susceptibility far above the transition, and says little about the transition itself.", "Magnons, by UppASD's linear spin-wave theory without anisotropy: their band is 799 meV wide, and the stiffness D of ħω = Dq² is 1090 meV Å². That is an exchange stiffness A of 20 pJ/m. The higher magnons would be broadened by the electrons' spin flips.", "The remaining notes are on the crystal's structure and ground state.", "The ground state's moments on uranium are the spins alone, without the orbital moments that spin–orbit coupling brings. The real moments on uranium, and their order, may be quite different, and in many such metals they vanish."]}, "run_times": {"this_property": ["r²SCAN single point (6 atoms, 6×6×6 k-mesh, spin-polarised, light settings): 16 s on 4 vCPUs (AMD EPYC).", "r²SCAN single point with exchange couplings (6 atoms, 1,024 k-points, spin-polarised): 8.0 min on 16 vCPUs (AMD EPYC).", "UppASD, classical Heisenberg Monte Carlo temperature scan with the model's ground state and spin waves (5 spins and 1,699 couplings per cell, supercells of some thousands of spins): 27 s on 16 vCPUs (Intel Xeon).", "Together these used 2.3 vCPU-hours."]}}